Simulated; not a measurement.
{"formula": "FeTe", "space_group": "P4/nmm", "property": "the elastic constants, and the bulk, shear and Young's moduli", "method": {"name": "small strains, starting from the crystal as relaxed in AM05", "program": "VASP 6.6.1", "run_in": "AM05", "as_run": ["VASP strained the relaxed crystal, in AM05."], "by_quantity": ["bulk modulus: AM05, Hill's mean"], "in_general": "The cell is strained slightly along each independent direction, its atoms are relaxed, and the elastic constants are read from the stresses, in the ground state's own method and magnetic order. The moduli are Hill's means for a dense polycrystal at 0 K. They say how a perfect crystal gives at first, and nothing of when it yields or breaks. Our DFT code, VASP or ABINIT gives the forces and stresses, and our own scripts fit the constants to them. Outside our DFT code they also relax the atoms, and they correct VASP's stress for its cutoff.", "caveats": ["The ground state's runs didn't search the filling of the open d or f shell, so a state of lower energy, perhaps with a gap, may have been missed.", "Real crystals have extra Fe between the layers, as in Fe₁.₀₅Te. It is left out here."]}, "notes": ["VASP strained the relaxed crystal, in AM05."], "caution": "Some of these results are doubtful; see the notes after them.", "values": {"bulk_modulus_in_GPa": 23, "shear_modulus_in_GPa": 18, "Young's_modulus_in_GPa": 43}, "structure": {"origin_choice": 2, "cell": {"a": 3.691, "c": 6.408}, "sites": [["Fe", "2a", 0.75, 0.25, 0], ["Te", "2c", 0.25, 0.25, 0.2629]], "relaxed_in": "AM05", "starting_structure": "a calculated one from the Materials Project"}, "notes_on_the_results": {"notes": ["Elastic constants in GPa (atoms relaxed under strains of about 2%, x along a and y in the plane of a and b, averaged over magnetic domains): C₁₁ = 83.9, C₁₂ = 27.8, C₁₃ = 6.4, C₃₃ = 17.7, C₄₄ = 10.2, C₆₆ = 41.5.", "A polycrystal, by Hill's mean: bulk modulus 22.6 GPa, shear modulus 18.2 GPa, Young's modulus 43.0 GPa, Poisson's ratio 0.18. The crystal is so anisotropic that the mean is only a rough guide, since Reuss's and Voigt's bounds put the bulk modulus between 15.6 and 29.6 GPa and the shear modulus between 14.3 and 22.0 GPa."]}, "run_times": {"this_calculation": ["The learned potential PET-OMat, finite-difference Hessian to precondition DFT's relaxation, 7 runs (8 atoms): 12 to 14 s each on 4 vCPUs (AMD EPYC), summing to 90 s.", "VASP, AM05 relaxation in a fixed cell for the elastic constants, 7 runs (8 atoms, 13×13×13 k-mesh, spin-polarised): from 34 min (3 steps) to 4.3 h (5 steps) on 16 vCPUs, summing to 17 h.", "Together these used 279 vCPU-hours."]}}